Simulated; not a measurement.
{"formula": "Cs2CdPdCl6", "space_group": "I4/mmm", "property": "band gap", "method": {"name": "HSE06, without phonons or spin–orbit coupling, but for the values that name the coupling", "program": "dft", "known_error": "We have no test on such crystals, and in our tests on nine compounds of Pd, Pt or Ir without moments, none an oxide, fluoride or chloride, HSE06 missed the measured gap by 0.3 eV on average, either way."}, "notes": ["Coordinates of k are in the reciprocal axes of the conventional cell."], "structure": {"cell": {"a": 7.165, "c": 10.937}, "sites": [["Cs", "4d", 0, 0.5, 0.25], ["Cd", "2a", 0, 0, 0], ["Pd", "2b", 0, 0, 0.5], ["Cl", "4e", 0, 0, 0.2213], ["Cl", "8h", 0.27, 0.27, 0]], "relaxed_in": "r²SCAN+rVV10", "starting_structure": "a calculated one from the Open Quantum Materials Database"}, "values": {"band_gap_eV": 1.83, "gap_type": "indirect", "valence_top_at": "Γ", "conduction_bottom_at": "zone-boundary point k = (0.5, 0.5, 0.5)", "least_direct_gap_eV": 2.26, "least_direct_gap_at": "zone-boundary point k = (0.5, 0.5, 0.5)", "band_gap_with_spin_orbit_eV": 1.82}, "ground_state": {"method": "r²SCAN+rVV10", "program": "dft", "energy_above_hull_meV_per_atom": 37, "band_gap_eV": 0.73, "magnetic_order": "none"}, "notes_on_the_results": {"notes": ["The gap with spin–orbit coupling is HSE06's, less the 0.01 eV that the coupling takes from the gap in r²SCAN on this structure."]}, "run_times": {"this_property": ["HSE06 single point with band energies (10 atoms, 75 k-points, bands at 4 k-points): 27 s on 16 vCPUs (Intel Xeon).", "r²SCAN single point, 2 runs (10 atoms): 6 s (75 k-points) and 18 s (128 k-points) on 4 vCPUs (Intel Xeon).", "r²SCAN single point with band energies, 2 runs (10 atoms, 75 k-points): 16 s (bands at 61 k-points) and 19 s (bands at 19 k-points) on 4 vCPUs (Intel Xeon).", "r²SCAN+SOC single point with band energies (10 atoms, 75 k-points, with a search for the band edges over many further k-points): 23 s on 16 vCPUs (Intel Xeon).", "Together these used 17 vCPU-minutes.", "Of these, the runs added for a study of the band edges with spin–orbit coupling (methods run: r²SCAN, r²SCAN+SOC) used 10 vCPU-minutes.", "A calculation may also rest on runs that weren't added for it."]}}